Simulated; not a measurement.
{"formula": "AlCrGeO6", "space_group": "P4_2nm", "property": "orbital make-up of the electronic states", "method": {"name": "r²SCAN+U (U = 1 eV on Cr), with Löwdin's projections of the states", "program": "our DFT code", "known_error": "In our tests on eleven compounds of Cr to Ni, VASP's U, which acts on other orbitals than our DFT code's, gave the d states 1 to 9 points more of the valence edge, in one made the lowest empty state another band's, and moved the d states' centre up by up to 0.4 eV and the anion's p down by up to 0.6 in the five where those were compared, while another choice of orbitals often changes a share by 10 to 60% of itself."}, "notes": ["Our DFT code projects the states on free atoms' orbitals, made orthogonal by Löwdin's method, and our own script averages over energy, so counts and shares are approximate.", "A shell's centre is the mean energy of the middle 80% of its filled states, over all its element's atoms, and its marks are the means around their 10% and 90% points. Its count includes its share of the bonds, so a formally empty shell has one too.", "What a shell has below the lowest energy that is counted, as in the 2s bands of N, O and F, is left out, so its count can be short.", "Energies are from the Fermi level, and states are counted down to −12 eV, or −17 for Ge 4s. A shell may have gaps between its marks, so its centre is a mean and needn't be a level. Weight in a distant band can pull a mark far out, and the centre too.", "The U lowers the filled states of the shell that it acts on and raises the empty ones, so these figures depend on its size.", "Densities of states are of both spins, and are converged to about 5%, except beside narrow peaks and in dips. Those at the Fermi level are averaged over about 0.1 eV, so beside a steep edge they take in its tail.", "The rest of the states lies in shells that aren't named, such as most elements' outer s, or in no orbital, as between the atoms. Most metals' empty p shells aren't projected on, so their neighbours' counts and shares take in part of that weight.", "The remaining notes are on the crystal's structure and ground state.", "r²SCAN+U can choose the wrong magnetic order, or give one to a crystal that really has none."], "caution": "The crystal's structure or ground state is in some doubt; see the notes after the results.", "structure": {"cell": {"a": 4.382, "c": 8.584}, "sites": [["Al", "2a", 0, 0, 0], ["Cr", "2a", 0, 0, 0.3327], ["Ge", "2a", 0, 0, 0.6671], ["O", "4c", 0.1957, 0.1957, 0.1671], ["O", "4c", 0.195, 0.195, 0.4989], ["O", "4c", 0.1992, 0.1992, 0.8329]], "relaxed_in": "r²SCAN+U (U = 1 eV on Cr)", "starting_structure": "a calculated one from the Alexandria database"}, "values": {"filled_shells": {"Al 3p": {"electrons_per_atom": 0.6, "centre_eV": -4.64, "lower_mark_eV": -6.8, "upper_mark_eV": -2.2}, "Cr 3d": {"electrons_per_atom": 3.9, "centre_eV": -3.83, "lower_mark_eV": -6.5, "upper_mark_eV": -1.3}, "Ge 4s": {"electrons_per_atom": 0.6, "centre_eV": -8.25, "lower_mark_eV": -8.8, "upper_mark_eV": -4.5}, "Ge 4p": {"electrons_per_atom": 0.9, "centre_eV": -5.35, "lower_mark_eV": -6.9, "upper_mark_eV": -2.8}, "O 2p": {"electrons_per_atom": 4.9, "centre_eV": -3.38, "lower_mark_eV": -6.6, "upper_mark_eV": -1.1}}, "states_at_the_fermi_level_per_eV_per_atom": 0.082, "mean_states_per_eV_per_atom_in_ranges_from_the_fermi_level": {"−1.5 to 0 eV": 0.46, "−0.3 to 0 eV": 0.058, "0 to 0.3 eV": 0.21, "0 to 1.5 eV": 0.15}, "shares_at_the_fermi_level_percent": {"O 2p": 57, "Cr 3d": 38, "Al 3p": 1, "Ge 4p": 1, "the rest": 2}, "states_at_the_fermi_level_per_eV_per_atom_of_its_element": {"Al 3p": 0.009, "Cr 3d": 0.28, "Ge 4s": 0.001, "Ge 4p": 0.008, "O 2p": 0.07}}, "ground_state": {"method": "r²SCAN+U", "program": "our DFT code", "energy_above_hull_meV_per_atom": 76, "magnetic_order": "ferromagnetic"}, "notes_on_the_results": {"notes": ["Within 1.5 eV of the Fermi level the density of states, per eV and atom and averaged over about 0.1 eV, is highest (0.92) at the lower end of that range. Unaveraged, it is under 0.002, as in a gap or a very light band, from about +0.97 to +1.67 eV.", "The remaining notes are on the crystal's structure and ground state.", "The electrons with a U may settle in several states, and this is the lowest that a search found in this cell.", "The crystal comes out as a metal with its U, which suits insulators: a U favours moments, and an order of charges or orbitals that would open a gap can be missed."]}, "run_times": {"this_property": ["Our DFT code, r²SCAN+U single point with density of states (18 atoms, 256 k-points, 1,800-point k-mesh for the density of states, spin-polarised): 65 s on 16 vCPUs (AMD EPYC)."]}}